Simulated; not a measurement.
{"formula": "Y5Sc3", "space_group": "P4mm", "property": "altermagnetism and spin splitting", "method": {"name": "r²SCAN", "program": "dft", "known_error": "Its classing of a given order agreed with a second analysis for all 137 antiferromagnets in our tests, so it is as sure as the calculated order and structure."}, "notes": ["The remaining notes are on the crystal's structure and ground state.", "r²SCAN can give a metal moments that are too large, or that the real one lacks, and can choose the wrong order."], "caution": "The crystal's structure or ground state is in some doubt; see the notes after the results.", "values": {"is_altermagnet": false, "largest_spin_moment_within_a_sphere_μB": 0.67}, "structure": {"cell": {"a": 5.133, "c": 9.168}, "sites": [["Y", "1a", 0, 0, 0.0001], ["Y", "1a", 0, 0, 0.4779], ["Y", "1b", 0.5, 0.5, -0.0026], ["Y", "2c", 0.5, 0, 0.7332], ["Sc", "1b", 0.5, 0.5, 0.483], ["Sc", "2c", 0.5, 0, 0.247]], "relaxed_in": "r²SCAN", "starting_structure": "a calculated one from the Alexandria database"}, "ground_state": {"method": "r²SCAN", "program": "dft", "energy_above_hull_meV_per_atom": 81, "magnetic_order": "antiferromagnetic"}, "notes_on_the_results": {"notes": ["In the calculated order, spins are parallel out to 8.12 Å, and opposed in all of the Sc2–Sc2 pairs at 9.17 Å and in all at 9.86 Å. That leaves out the Sc atoms with smaller moments. An element's sites are numbered as they come in the structure. The real crystal's pattern can be another.", "It isn't an altermagnet, since a translation takes one spin's atoms to the other's, which makes the two spins' bands the same at every k-point. None of the orders that were searched is one.", "The remaining notes are on the crystal's structure and ground state.", "Against the structure on which the magnetic orders were first compared, the lowest one's relaxation strains the crystal by up to 1.8% and shifts atoms by up to 0.07 Å."]}}